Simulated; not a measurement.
{"formula": "Zn3P2S8", "space_group": "P-4n2", "property": "point defect", "of": {"defect": "O on S's site", "site": ["S", "8i", 0.0312, 0.237, 0.3749]}, "method": {"name": "r²SCAN supercell at one k-point, searched from several starting structures in PBEsol, corrected for its size, and set against HSE06's band edges", "program": "VASP 6.6.1, with our DFT code for the band edges and the permittivity, and pydefect 0.10.1 for the correction"}, "notes": ["O₂ is taken as no richer than at 1000 K and 1 bar, and all else is at 0 K.", "An electron that might trap itself beside it wasn't sought. Only the nearest neighbours are listed, so longer bonds may be left out. HSE06 often makes so wide a gap too narrow, by a few tenths of an eV or, in the widest, by over 2 eV, so levels may lie further from one edge or both than is given, and one just inside the true gap may be missed. The edges' error also passes into the formation energies of charged states, and of those with a shallow or localised carrier.", "The remaining notes are on the crystal's structure and ground state.", "The gap in r²SCAN is typically 20 to 30% too narrow, by our tests."], "caution": "Some of these results are doubtful; see the notes after them.", "structure": {"cell": {"a": 7.833, "c": 9.096}, "sites": [["Zn", "2a", 0, 0, 0], ["Zn", "4h", 0, 0.5, 0.0154], ["P", "4f", 0.2423, 0.2577, 0.25], ["S", "8i", 0.0235, 0.7485, 0.8622], ["S", "8i", 0.0312, 0.237, 0.3749]], "relaxed_in": "r²SCAN", "starting_structure": "a measured one from the Crystallography Open Database"}, "values": {"host_band_gap_eV": 3.46, "stable_charges": [0], "further_charges_may_be_stable": true, "transition_levels": [], "formation_energy_with_fermi_level_at_valence_band_top_eV": {"0": 0.39}, "formation_energy_with_fermi_level_in_mid_gap_eV": 0.39, "growth_for_these_energies": {"favours_the_defect": "most", "chemical_potentials_from_elements_at_0_K_eV": {"O": -2.72, "S": 0.0}, "in_equilibrium_with": ["solid ZnS from the Materials Project", "solid ZnP₂O₆ from the Materials Project"]}}, "ground_state": {"method": "r²SCAN", "program": "our DFT code", "energy_above_hull_meV_per_atom": 0, "magnetic_order": "none"}, "notes_on_the_results": {"notes": ["Charges from +2 to −2 were calculated, in a supercell of 52 atoms whose images lie 11.1 Å apart. There, at one mean-value k-point, away from Γ, VASP relaxed 18 defect structures with PBEsol, and then, with r²SCAN, the best at each charge that the defect held. A relaxation stops, often at its first step in the second functional, once it is predicted to gain under 4 meV more in the first or 8 meV in the second, and that gain is counted. One that runs out of steps may have up to 50 meV left. The size correction (after Kumagai and Oba) uses a static permittivity of 8.0 to 9.2 by axis. Of two sites it is on the one that is lowest at a charge of 0, by 0.46 eV in PBEsol. Its other charges were started only there, and on another site its levels may differ.", "Aligned by the mean electrostatic potential, HSE06's valence-band top lies 0.44 eV below r²SCAN's, and its conduction-band bottom 0.30 eV above r²SCAN's, whose gap is 2.72 eV with the supercell's settings. Unless it is said below, a deep level stays put while those edges move, so its depth changes by that edge's shift.", "At a charge of 0, it has 1 P at 1.53 Å and 1 Zn at 1.98 Å, where S had 1 P at 2.01 Å and 1 Zn at 2.30 Å, and lies 0.6 Å off the site. At a charge of −2, it has 1 P at 1.52 Å and 1 Zn at 2.03 Å, where S had 1 P at 2.01 Å and 1 Zn at 2.30 Å, and lies 0.6 Å off the site, and 2 S atoms have moved 0.7 to 0.9 Å off their sites. At a charge of +1 the defect has the localised hole. It is shared by two S, which close from 3.43 to 3.11 Å and hold 40% of its orbital each.", "At a charge of +2 it or the atoms near it can rearrange, but the best such structure that was found misses being stable by 0.33 eV where it comes nearest: it has 1 P at 1.51 Å and 1 Zn at 1.97 Å, where S had 1 P at 2.01 Å and 1 Zn at 2.30 Å, and lies 0.5 Å off the site, and 2 S atoms have moved 1.0 Å off their sites, and two S have formed a bond of 2.08 Å.", "The following capture's numbers are only for information, and aren't settled, since the energy of one of its two charges isn't. At a charge of −2 the defect can capture a hole from the valence-band top, which frees 2.61 eV. The atoms then move, by 4.5 amu^½ Å in mass-weighted distance, and give 0.76 eV to phonons, so the emission peaks at 1.85 eV. Of that relaxation, 0.07 eV is the correction for the cell's size, mostly for the ions' polarisation beyond it. The motion and its forces are only those within the cell. By the forces that set off that motion, the phonons' mean energy is 25 meV, and so the Huang–Rhys factor is 30. That makes the band 0.33 eV wide at half its height in the cold, and 0.49 eV at 300 K. The two states' parabolas cross 1.1 eV up, which is the classical barrier to capture without light. Any error in HSE06's gap passes into these energies. This capture is at the level (−1/−2), 2.61 eV above the valence-band top and 0.84 eV below the conduction-band bottom. That isn't among the levels above, since the state at a charge of −1 misses being stable by 0.24 eV where it comes nearest. In that state, with one unpaired electron and 84% of the atoms' spin on two S and one P, it has 1 P at 1.52 Å and 1 Zn at 2.01 Å, where S had 1 P at 2.01 Å and 1 Zn at 2.30 Å, and lies 0.6 Å off the site.", "At a charge of −2, but for the move of the conduction-band bottom to HSE06's, electrons are bound hardly more deeply than in the perfect crystal, if at all, and may lie on the host. So that charge isn't counted. A hole traps itself beside it by 0.16 eV, and in the perfect crystal by 0.15 eV, so the defect hardly binds it, and the energy and levels at a charge of +1 aren't counted. Whether a charge more negative than 0 is stable isn't known, since that turns on an energy that this method can't give.", "These numbers aren't settled, and are only for information. With the Fermi level at the valence-band top, the formation energy came out at 0.56 eV at a charge of +2, 0.23 eV at +1, 3.49 eV at −1 and 6.11 eV at −2. A localised carrier's energy is from an orbital of the distorted cell without it, and moves with its band edge from r²SCAN to HSE06. Counted from the valence-band top, the runs put the level (+1/0) at 0.16 eV and the level (0/−2) at 2.86 eV."], "on_the_method": {"known_error": "This sort of defect wasn't checked systematically, but donors' levels deeper than 0.1 eV were 0.4 eV from measured ones on average, and anion vacancies' 0.6 eV; formation energies were 0.5 eV off for Schottky and Frenkel pairs, nearly all in halides, and a like calculation of neutral oxygen vacancies was 0.8 eV off."}}, "run_times": {"this_property": ["Our DFT code, r²SCAN single point (26 atoms, 3×3×3 k-mesh): 17 s on 4 vCPUs (AMD EPYC).", "Our DFT code, HSE06 single point with band energies (26 atoms, 3×3×3 k-mesh, bands at 1 k-point): 2.6 min on 16 vCPUs (AMD EPYC).", "Our DFT code, r²SCAN single point with band energies (26 atoms, 32 k-points, bands at 4 k-points): 17 s on 4 vCPUs (AMD EPYC).", "Our DFT code, r²SCAN DFPT Γ-point phonons, permittivity and Born charges with their ground state (26 atoms, 36 k-points, further k-points of its own for the field's response): 1.7 min on 16 vCPUs (AMD EPYC).", "pydefect, finite-size charge corrections, 26 runs: 2 to 3 s each on 4 vCPUs, summing to 61 s.", "Its runs, timed or not, include those on the perfect crystal, and any on an element, but not those behind its hull of competing phases."]}}